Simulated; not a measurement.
{"material": "amorphous Ti₅₁Ba₄₉ oxide", "nominal_atomic_percent": {"Ba": 19.52, "O": 60.16, "Ti": 20.32}, "how_its_cells_were_made": "The learned potential PET-MAD-S 1.6 cooled 6 melts of about 98 atoms (starting temperature 3700 to 4200 K) at 81 to 93 K/ps, with its pressure corrected to DFT's, to 45% of their starting temperature, and then to 300 K in a few ps. VASP, in r²SCAN+rVV10 without spin, then relaxed each glass's atoms and volume at 0 K. Springs kept the hot anions from pairing. So fast a quench leaves more disorder than a real glass has, and the composition may really crystallise or unmix.", "cell": "Number 6 of 6. One cell's values scatter about the glass's.", "atoms_in_the_cell": {"Ba": 19, "O": 59, "Ti": 20}, "structure": {"method": "A learned potential's quench, last relaxed in r²SCAN+rVV10 by our DFT code.", "cubic_cell_side_angstrom": 11.735, "positions_angstrom": {"Ba": [[9.32, 9.92, 1.47], [2.33, 1.28, 6.4], [5.1, 1.7, 9.24], [5.32, 4.21, 5.74], [7.7, 10.18, 9.64], [2.87, 9.61, 4.58], [11.16, 7.82, 3.87], [0.63, 5.96, 6.98], [6.05, 6.42, 8.72], [8.46, 5.13, 1.97], [10.05, 11.28, 5.38], [4.81, 4.04, 0.5], [0.14, 1.04, 9.54], [7.9, 2.08, 3.49], [7.19, 8.7, 4.89], [2.71, 6.94, 10.77], [11.54, 4.31, 11.3], [0.11, 3.08, 3.91], [5.08, 11.06, 1.12]], "O": [[1.09, 11.54, 4.46], [4.06, 1.71, 1.39], [2.17, 3.05, 11.64], [3.22, 9.42, 11.57], [4.9, 6.66, 0.87], [2.39, 11.03, 1.77], [5.25, 1.45, 6.59], [9.4, 5.0, 9.87], [5.05, 10.18, 5.96], [3.46, 8.51, 8.88], [9.57, 7.1, 6.02], [0.22, 9.89, 2.27], [5.36, 2.93, 3.43], [7.48, 4.32, 7.56], [9.67, 2.26, 8.35], [2.93, 3.39, 4.33], [9.39, 9.44, 3.88], [7.19, 3.06, 1.0], [6.7, 0.59, 11.05], [2.88, 0.33, 10.9], [1.84, 1.7, 2.58], [2.69, 10.37, 7.09], [0.73, 8.73, 5.98], [6.09, 8.84, 8.04], [4.62, 10.88, 9.18], [9.99, 4.68, 7.01], [2.88, 5.36, 2.05], [0.43, 2.99, 6.67], [7.36, 6.6, 11.44], [8.56, 7.28, 8.77], [6.81, 6.41, 6.19], [3.17, 4.87, 7.11], [5.15, 8.59, 2.55], [2.36, 8.08, 2.23], [8.68, 0.78, 1.25], [8.26, 4.69, 4.58], [0.36, 0.96, 0.53], [9.8, 2.18, 5.28], [3.96, 6.46, 4.15], [7.71, 7.57, 2.31], [10.39, 3.23, 1.84], [9.77, 2.17, 11.14], [9.66, 8.46, 10.77], [0.62, 8.63, 11.59], [2.66, 2.4, 8.66], [0.14, 11.37, 7.26], [4.15, 0.43, 4.1], [8.87, 9.67, 7.21], [6.84, 9.37, 0.28], [10.1, 6.22, 0.39], [1.26, 10.19, 9.48], [0.99, 5.59, 4.32], [11.29, 8.49, 8.44], [7.31, 2.99, 9.98], [4.23, 4.71, 9.79], [10.79, 0.68, 2.83], [7.11, 11.7, 4.67], [10.46, 10.84, 10.44], [1.37, 5.19, 9.35]], "Ti": [[2.81, 4.2, 8.75], [2.25, 1.48, 0.63], [2.64, 5.16, 3.81], [9.6, 8.13, 7.57], [5.5, 0.13, 5.4], [8.39, 5.52, 6.14], [2.99, 10.4, 10.09], [10.39, 1.57, 1.12], [4.52, 9.6, 7.85], [8.56, 3.69, 8.9], [0.97, 9.83, 7.46], [3.83, 2.04, 3.21], [7.86, 1.89, 11.56], [3.99, 7.19, 2.4], [9.05, 6.68, 10.73], [0.79, 11.73, 2.75], [10.4, 2.94, 6.78], [11.24, 9.3, 10.23], [6.51, 7.81, 1.05], [1.66, 9.42, 1.2]]}}, "density": {"method": "The volume that VASP's r²SCAN+rVV10 gave after the learned potential's quench.", "known_error": "It was 4% from the measured density (root mean square) in 45 oxide glasses and dense films.", "g_per_cm3": 4.63}, "thermal_conductivity": {"method": "Calculated by the harmonic theory of Allen and Feldman, in r²SCAN+rVV10 without spin, by our plane-wave PAW DFT code. That relaxed the cell's atoms again at its volume, to 0.003 eV/Å, and found its force constants by perturbation theory, at 500 eV and Γ. They were interpolated to 4×4×4 wavevectors, with the long-ranged forces of the Born charges. A mode's diffusivity sums its couplings to the others by the heat flux, and we gave that sum's delta function a Gaussian's standard deviation of 0.96 meV, which is four spacings of the lower half of the modes. The modes have Bose–Einstein statistics, and the structure is frozen at every temperature. Anharmonicity, the long free paths of sound waves, any electrons' heat and a film's interfaces are left out.", "known_error": "It usually reads low, and it failed its check on films. For about 55 bulk oxide glasses at room temperature, it gave a median 0.8 of the measured value, and 0.65 to 1.1 for eight in ten. About a quarter of those were measured as diffusivities, which we multiplied by our own heat capacities. For 19 oxide and nitride films the median was 0.8 too, but that range was 0.5 to 1.6, and it predicted the changes between one laboratory's films no better than assuming none. In–Zn and In–Ga–Zn oxides read 0.45 to 0.75, and no oxide of Hf or Zr could be checked. Other temperatures are nearly unchecked, and the cold values can be much lower still, as Si₃N₄'s was at 100 K.", "at_300_k_w_per_m_k": 0.527, "along_x_y_and_z_at_300_k_w_per_m_k": [0.509, 0.535, 0.537], "by_temperature_w_per_m_k": {"100 K": 0.314, "150 K": 0.396, "200 K": 0.454, "250 K": 0.496, "300 K": 0.527, "400 K": 0.567, "500 K": 0.59, "600 K": 0.605}}, "dielectric_response": {"method": "Perturbation theory in r²SCAN+rVV10 by our DFT code, on a shifted 2×2×2 mesh, with the ions' part from the harmonic modes at Γ. One soft mode can dominate that part in a cell.", "known_error": "These weren't themselves checked against measurements. In 356 oxide cells both constants were a median 2% above those of a method in VASP, whose static constant erred by about 25% against measured oxides. That one was 1.6 to 1.8 times too high for five of nine films with much La or Zr, and only 0.4 to 0.6 of the four highest measured constants, those of Nb₂O₅, SrTa₂O₆, LaLuO₃ and a bismuth borate.", "electronic_dielectric_constant": 3.76, "static_dielectric_constant": 15.6, "mean_born_charges_e": {"Ba": 2.77, "O": -2.24, "Ti": 3.98}}, "run_times": ["r²SCAN+rVV10 relaxation, perturbation theory with a field and Allen–Feldman sums in our DFT code (98 atoms): 710 s on 16 vCPUs (AMD EPYC)."]}